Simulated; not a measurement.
{"formula": "KAgInF6", "space_group": "C2", "property": "relaxed structure and formation energy", "method": {"name": "r²SCAN", "program": "dft", "known_error": "On oxides and halides in our tests, it missed measured formation enthalpies by 0.07 eV per atom and volumes by 1% on average. Its competing phases and elements may have used any of our builds. Put on one zero, their energies agreed within 0.13 meV per atom in nine of ten, but about one magnetic run in fifty ended in another state."}, "notes": ["A learned potential took the relaxation's first steps, and DFT finished it. No distortion of lower symmetry was looked for, except any that an order of spins or orbitals brings, so the crystal may be unstable against one.", "The hull is built from a list of measured and predicted phases of these elements, in the same method. Most of those were relaxed by a learned potential and then loosely by DFT, which in a few left the potential's cell as it was.", "In our tests the cohesive energies of 22 transition metals missed by 0.4 eV per atom on average, and a compound carries its elements' errors in proportion.", "A label such as F1 counts that element's sites, in the structure's order.", "The formation energy is relative to bcc K, fcc Ag, tetragonal In and F₂ molecules.", "Our list of phases has no other structure of this formula, so none was compared.", "r²SCAN can choose the wrong magnetic order, or give one to a crystal that really has none."], "caution": "Some of these results are doubtful; see the notes after them.", "values": {"formation_energy_eV_per_atom": -2.35, "energy_above_hull_meV_per_atom": 52, "cohesive_energy_eV_per_atom": 3.62, "band_gap_eV": 1.02, "gap_is_direct": false, "least_direct_gap_eV": 1.07, "density_g_per_cm3": 3.91, "volume_Å3_per_atom": 17.72, "magnetic_order": "ferromagnetic", "kind_of_order_is_decided_in_this_method": false, "net_moment_μB_per_formula_unit": 1.0, "dimensions_of_bonding": 3, "is_polar": true, "nearest_neighbours_Å": {"In–F": 2.03, "Ag–F": 2.12, "K–F": 2.62}, "neighbours": {"K": "6 F (2 at 2.62, 2 at 2.69 and 2 at 2.70 Å) [KF₆ octahedron, angles 85 to 103°]", "Ag": "6 F (2 at 2.12, 2 at 2.13 and 2 at 2.48 Å) [AgF₆ octahedron, uneven bonds, angles 74 to 98°]", "In": "6 F (2 at 2.03 and 4 at 2.12 Å) [InF₆ octahedron, angles 78 to 99°]", "F1": "1 In at 2.12 Å, 1 Ag at 2.12 Å (In–F–Ag 102°) and 1 K at 2.69 Å", "F2": "1 In at 2.03 Å, 1 Ag at 2.48 Å and 1 K at 2.62 Å", "F3": "1 In at 2.12 Å, 1 Ag at 2.13 Å (In–F–Ag 105°) and 1 K at 2.70 Å"}, "shortest_distances_of_other_pairs_Å": {"Ag–In": 3.29}, "lowest_mixture_of_other_formulas": [{"formula": "KInF4", "space_group": "P3_121", "share_of_atoms": 0.667, "formation_energy_eV_per_atom": -2.94, "structure_is_by_analogy": true}, {"formula": "AgF2", "space_group": "Pbca", "share_of_atoms": 0.333, "formation_energy_eV_per_atom": -1.328, "structure_is_from": "the Materials Project"}], "energy_above_that_mixture_meV_per_atom": 52}, "structure": {"cell": {"a": 5.968, "b": 9.702, "c": 5.511, "beta": 92.08}, "sites": [["K", "2a", 0, 0, 0], ["Ag", "2b", 0, 0.6733, 0.5], ["In", "2b", 0, 0.3339, 0.5], ["F", "4c", 0.1353, 0.5033, 0.6985], ["F", "4c", 0.1549, 0.1986, 0.7322], ["F", "4c", 0.1949, 0.8268, 0.6867]], "relaxed_in": "r²SCAN", "before_relaxation": {"source": "a calculated one from the Alexandria database", "space_group": "C2", "cell": {"a": 6.086, "b": 9.93, "c": 5.493, "beta": 91.78}, "sites": [["K", "2a", 0, 0, 0], ["Ag", "2b", 0, 0.671, 0.5], ["In", "2b", 0, 0.3323, 0.5], ["F", "4c", 0.1312, 0.5005, 0.7033], ["F", "4c", 0.1542, 0.198, 0.7343], ["F", "4c", 0.1945, 0.8244, 0.6895]]}}, "notes_on_the_results": {"notes": ["The lowest orders that were compared lie within 1 meV per magnetic atom of each other, so in this method the crystal would order only below about 10 K, if at all, unless other pairs of spins couple more strongly.", "Through its 6 F, Ag shares edges with 3 In. Through its 6 F, In shares edges with 3 Ag. That count leaves out K.", "The magnetic order is undecided, since the lowest states are too close to rank with confidence.", "The band gap is indirect, from the zone-boundary point k = (0, 0, 0.5) to the zone-boundary point k = (0, 1, 0.5). Both edges of the gap belong to the minority spin. The least direct gap within one spin lies at the zone-boundary point k = (0, 1, 0.5). Here k is in the reciprocal axes of the conventional cell.", "Without a U, the gap in r²SCAN of a compound with moments on an open d shell can be several times too narrow."]}, "run_times": {"relaxation_and_ground_state": ["The learned potential PET-MAD, first guess at the structure, which DFT may not use (9 atoms): 12 s on 4 vCPUs (AMD EPYC).", "r²SCAN single point, 7 runs: from 12 s (9 atoms, 60 k-points, light settings) to 32 s (18 atoms, 30 k-points, spin-polarised, light settings) on 4 vCPUs (Intel Xeon), summing to 2.7 min.", "r²SCAN single point, 4 runs (spin-polarised): from 8 s (18 atoms, 32 k-points, light settings) to 18 s (18 atoms, 120 k-points) on 16 vCPUs (Intel Xeon), summing to 46 s.", "r²SCAN relaxation (9 atoms, 60 k-points, spin-polarised, 7 steps): 26 s on 16 vCPUs (Intel Xeon).", "r²SCAN single point with band energies, 3 runs (9 atoms, 240 k-points, spin-polarised): from 14 s (bands at 10 k-points) to 21 s (bands at 31 k-points) on 16 vCPUs, summing to 55 s.", "Together these used 45 vCPU-minutes."]}}